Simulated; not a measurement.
{"formula": "Ag2ThBr6", "space_group": "Pnnm", "property": "orbital make-up of the electronic states", "method": {"name": "r²SCAN+rVV10, with Löwdin's projections of the states", "program": "our DFT code", "known_error": "In our tests on 61 crystals, our DFT code and VASP agreed within 0.05 eV on a centre and 1 point on a share nine times in ten, but another choice of orbitals often changes a share by 10 to 60% of itself, and typically moves a centre by 0.1 eV, or by 0.3 for an early metal's d and 0.7 for a metal's p."}, "notes": ["Our DFT code projects the states on free atoms' orbitals, made orthogonal by Löwdin's method, and our own script averages over energy, so counts and shares are approximate.", "A shell's centre is the mean energy of the middle 80% of its filled states, over all its element's atoms, and its marks are the means around their 10% and 90% points. Its count includes its share of the bonds, so a formally empty shell has one too.", "Energies are from the valence-band top, and states are counted down to −12 eV, or −17 for Th 6d and Br 4p. A shell may have gaps between its marks, so its centre is a mean and needn't be a level. Weight in a distant band can pull a mark far out, and the centre too.", "The shares of the highest filled and the lowest empty state are means over any states that are degenerate with them. Those within 0.3 eV can differ, since a flatter band nearby can outweigh that state.", "In reality the 5f states of Th are much changed by spin–orbit coupling and by correlation, which are left out, so their figures are only a rough guide.", "The rest of the states lies in shells that aren't named, such as most elements' outer s, or in no orbital, as between the atoms. At the lowest empty state it is so large that the named shells are a poor description. Most metals' empty p shells aren't projected on, so their neighbours' counts and shares take in part of that weight.", "The d shell of Th is wide enough to take in part of the neighbours' states, so its weight in the filled states can be too high.", "The f shell of Th is empty in the free atom, so its count is mixed in from other states, and its weight in the filled states depends much on the projection.", "r²SCAN puts the empty f levels of Th too low, so their share of the lowest empty states can be too high.", "These states are calculated without spin–orbit coupling, which would split Br 4p, Th 5f and Th 6d.", "The remaining notes are on the crystal's structure and ground state.", "r²SCAN+rVV10 puts Cu's and Ag's filled d levels too high, so such a compound's gap is typically 1 to 2 eV too narrow, and can close."], "caution": "The crystal's structure or ground state is in some doubt; see the notes after the results.", "values": {"filled_shells": {"Ag 4d": {"electrons_per_atom": 9.9, "centre_eV": -2.28, "lower_mark_eV": -3.6, "upper_mark_eV": -0.7}, "Th 6d": {"electrons_per_atom": 2.1, "centre_eV": null, "lower_mark_eV": null, "upper_mark_eV": -1.7}, "Th 5f": {"electrons_per_atom": 0.7, "centre_eV": -1.75, "lower_mark_eV": -3.1, "upper_mark_eV": -0.6}, "Br 4p": {"electrons_per_atom": 5.3, "centre_eV": -2.41, "lower_mark_eV": -3.8, "upper_mark_eV": -0.8}}, "shares_within_0.3_eV_of_the_valence_band_top_percent": {"Br 4p": 58, "Ag 4d": 39, "Th 5f": 2, "Th 6d": 1, "the rest": 1}, "shares_within_0.3_eV_of_the_conduction_band_bottom_percent": {"Th 5f": 90, "Th 6d": 2, "Br 4p": 1, "the rest": 7}, "shares_of_the_highest_filled_state_percent": {"Br 4p": 59, "Ag 4d": 38, "Th 6d": 1, "the rest": 1}, "shares_of_the_lowest_empty_state_percent": {"Br 4p": 7, "Th 6d": 5, "the rest": 88}}, "structure": {"cell": {"a": 6.514, "b": 6.944, "c": 12.101}, "sites": [["Ag", "4e", 0, 0, 0.1614], ["Th", "2c", 0, 0.5, 0], ["Br", "4g", 0.2634, 0.1715, 0], ["Br", "8h", 0.247, 0.1705, 0.3347]], "relaxed_in": "r²SCAN+rVV10", "starting_structure": "a calculated one from the Alexandria database"}, "ground_state": {"method": "r²SCAN+rVV10", "program": "our DFT code", "energy_above_hull_meV_per_atom": 32, "magnetic_order": "none"}, "notes_on_the_results": {"notes": ["Part of Th 6d lies far down, among the s bands, which pull its lower mark down to −14.6 eV, and can pull its centre too, which comes out at −4.32 eV, so neither is given as a value.", "The remaining notes are on the crystal's structure and ground state.", "The crystal's relaxation moved far from the starting structure.", "The crystal's relaxation began in space group P2_1/c with 18 atoms in the primitive cell, and ended within 0.03 Å of the higher symmetry of space group Pnnm.", "The crystal's strongest bonds, judged by their lengths, formed chains before its relaxation, and now form a three-dimensional network."]}, "run_times": {"this_property": ["Our DFT code, r²SCAN+rVV10 single point with density of states (18 atoms, 48 k-points, 360-point k-mesh for the density of states): 59 s on 16 vCPUs (Intel Xeon)."]}}